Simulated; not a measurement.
{"material": "amorphous HfO₂", "defect": "Gd in place of Hf", "method": "These results are calculated by density functional theory, in the hybrid HSE06 unless a key names another functional. The film is modelled by 6 periodic cells, with no surface, which were chosen from 12 for a low energy and a wide gap. First the learned potential PET-MAD-S 1.6 quenched them from the melt at about 70 K/ps, with springs to keep hot anions from pairing. r²SCAN then aged each by keeping whichever of over 100 local disturbances lowered it, and r²SCAN+rVV10 relaxed it to zero stress. Plain r²SCAN then relaxed its atoms once more. Each site is a random Hf atom of a cell. The film only relaxes about the defect, and isn't melted or annealed with it, so an impurity that was there during growth may be bonded otherwise. Our plane-wave PAW DFT code relaxed each charge at fixed volume and spin, first in r²SCAN (500 eV) from distorted starts and from the neighbouring charges' structures, and then in HSE06 (450 eV) from the best of those, at Γ. Spin–orbit coupling and zero-point motion are left out. Charged cells have Kumagai and Oba's correction, and vertical levels that of Gake et al., both in our own code, with the film's dielectric constants from perturbation theory in r²SCAN, at Γ in one to three of its cells.", "known_error": "In our tests, mostly on vacancies, H and main-group guests in oxides and nitrides, a site's thermodynamic level in HSE06 moved by 0.05 eV in VASP at the same structures (root mean square), by 0.2 in a cell four times as large, and by 0.2 with 60% more starts, which moved a mean of six sites by 0.1. Most hardly moved, and a few by 1 eV or more. Those starts moved HSE06's vertical levels by 0.4 eV, and formation energies in both HSE06 and r²SCAN by 0.2, apart from two sites in Si₃N₄. Where we compared them, HSE06's gaps of such cells lay from about 1.5 eV under measured ones (SiO₂ and AlN) to about 1 over (Nb₂O₅), so whether a level near an edge is in a real film's gap isn't settled.", "check_against_measurements": "In HSE06, eleven vertical levels in amorphous oxides were 0.9 eV from measured absorption, photoemission and detrapping energies (root mean square), which misses our bar of 0.6, though an absorption also has the attraction that these leave out. The error in a change was 1.2 eV, against 2.1 for predicting none. HSE06's thermodynamic levels in two silicate glasses failed against redox potentials in melts: under 80% of pairs were in order, and changes were worse than predicting none. A melt compensates each charge and these cells don't, and the errors follow the defect's charge, by about 1 eV for each unit.", "warnings": ["Where a relaxed state has an unpaired hole on the film's anions, its spin was only tried parallel to the 4f shell's."], "definitions": "A level is the Fermi level at which two relaxed charges are equal in energy, whatever barrier lies between them. A vertical level keeps the atoms of its first charge, and has no attraction between electron and hole. Each method's edges are its own highest filled and lowest empty levels of the same cell with nothing added. They can be tail states, and they and the film's own traps can lie on the miscoordinated atoms that a fast quench leaves. U is the level at which a charge gains an electron less that at which it loses one. It is given only at sites where every carrier is on or beside the defect, and the spin on the Gd changes in both steps with no bond between anions made or broken, so its mean needn't be the difference of the mean levels. A carrier counts as spread if under about half of it lies in a sphere of 15 atoms' volume. So small a cell can't hold a shallow, hydrogen-like state. A state with no unpaired electron is spin-restricted. Each method has its own state of each charge, which is the lowest that it found, except that one with a spread carrier has to be 0.7 eV lower to count, and one with a carrier trapped elsewhere 0.5 eV. Charges that weren't tried can be lower, as the film itself can trap further carriers. A bond is any contact within 0.45 Å of the covalent radii's sum that no third atom bridges at over 80°. Formation energies have the Fermi level at the method's own valence edge, and exchange atoms with hcp Gd and hcp Hf. They leave out what the glass itself gained, where undoing the defect shows a gain. If the Gd held all the change, its formal valence would be the charge plus 4. An atom's spin or share is that in its Voronoi cell.", "charges_tried": ["0", "−1"], "site": "2 of 6", "place_angstrom": [6.6, 9.41, 0.5], "bonds_of_the_Hf_that_was_there_in_r2scan": "O at 2.04, O at 2.05, O at 2.05, O at 2.07, O at 2.08, O at 2.15 Å", "the_host_cells_atoms_by_number_of_bonds_in_r2scan": {"Hf": {"6": 9, "7": 20, "8": 6, "9": 1}, "O": {"2": 1, "3": 37, "4": 32, "5": 2}}, "structure_before_relaxing_made_from_the_r2scan_host": {"lattice_angstrom": [[10.716, 0.198, -0.135], [0.195, 10.856, 0.181], [-0.131, 0.181, 10.721]], "positions_angstrom": {"Hf1": [1.67, 3.96, 5.41], "Hf2": [6.84, 9.04, 3.73], "Hf3": [1.4, 0.49, 5.13], "Hf4": [10.37, 1.7, 2.47], "Hf5": [6.75, 5.89, 2.44], "Hf6": [5.94, 1.47, 8.75], "Hf7": [9.3, 11.17, 10.78], "Hf8": [10.06, 5.91, 7.61], "Hf9": [9.34, 3.9, 4.69], "Hf10": [2.89, 4.46, 9.14], "Hf11": [5.9, 4.32, 7.35], "Hf12": [5.94, 4.17, 10.67], "Hf13": [2.96, 1.64, 7.52], "Hf14": [10.06, 9.2, 4.92], "Hf15": [5.26, 6.97, 9.06], "Hf16": [3.14, 9.58, 9.57], "Hf17": [7.66, 6.71, 5.67], "Hf18": [2.44, 4.19, 1.81], "Hf19": [4.82, 9.37, 6.46], "Hf20": [9.97, 4.2, 0.06], "Hf21": [1.61, 8.99, 2.24], "Hf22": [10.19, 6.52, 2.88], "Hf23": [7.77, 9.19, 8.01], "Hf24": [6.88, 1.93, 2.2], "Hf25": [0.23, 10.12, 8.13], "Hf26": [4.4, 6.13, 4.87], "Hf27": [4.11, 7.13, 1.28], "Hf28": [2.0, 7.46, 6.84], "Hf29": [1.72, 1.21, 0.14], "Hf30": [8.98, 7.84, 10.76], "Hf31": [9.47, 2.66, 7.6], "Hf32": [4.57, 2.64, 4.63], "Hf33": [1.31, 6.86, 10.36], "Hf34": [4.22, 10.75, 2.73], "Hf35": [7.54, 0.67, 5.51], "O36": [5.91, 6.32, 6.53], "O37": [1.08, 9.46, 6.24], "O38": [8.3, 10.36, 4.19], "O39": [10.89, 7.74, 1.1], "O40": [1.42, 5.94, 8.25], "O41": [3.9, 3.96, 0.49], "O42": [8.36, 4.91, 6.44], "O43": [4.77, 8.72, 10.52], "O44": [1.63, 2.27, 1.87], "O45": [2.92, 12.92, 5.52], "O46": [9.86, 4.17, 8.78], "O47": [5.77, 6.01, 0.48], "O48": [3.08, 4.05, 3.8], "O49": [10.38, 2.18, 0.23], "O50": [2.34, 2.45, 9.4], "O51": [8.77, 2.79, 3.06], "O52": [10.02, 6.48, 9.68], "O53": [5.26, 10.09, 4.49], "O54": [4.22, 5.5, 7.98], "O55": [8.57, 6.46, 1.55], "O56": [6.48, 1.84, 4.32], "O57": [3.57, 8.38, 7.98], "O58": [6.67, 10.97, 7.29], "O59": [7.33, 10.84, 9.79], "O60": [0.13, 5.08, 4.43], "O61": [7.0, 8.8, 5.87], "O62": [0.42, 2.4, 4.34], "O63": [8.83, 2.14, 5.75], "O64": [1.35, 4.74, 10.56], "O65": [10.68, 10.97, 4.02], "O66": [6.36, 8.0, 1.96], "O67": [7.37, 2.75, 7.96], "O68": [8.59, 9.35, 1.06], "O69": [3.64, 8.67, 2.54], "O70": [2.53, 3.62, 7.25], "O71": [4.54, 1.8, 2.78], "O72": [8.55, 0.98, 1.52], "O73": [10.65, 4.05, 6.44], "O74": [2.51, 5.83, 5.66], "O75": [3.22, 0.0, 0.67], "O76": [6.55, 5.36, 8.98], "O77": [4.63, 5.95, 2.85], "O78": [8.79, 7.82, 4.11], "O79": [1.26, 8.44, 8.75], "O80": [4.18, 0.38, 8.78], "O81": [0.54, 10.55, 1.32], "O82": [3.32, 10.74, 6.54], "O83": [2.19, -0.24, 3.37], "O84": [8.21, 5.38, 3.88], "O85": [5.37, 4.34, 5.25], "O86": [2.31, 6.24, 1.68], "O87": [6.34, 3.89, 2.11], "O88": [6.27, 7.04, 4.18], "O89": [4.9, 2.24, 6.76], "O90": [5.87, 8.63, 8.04], "O91": [10.81, 4.87, 1.8], "O92": [6.27, 1.91, 0.17], "O93": [0.72, 1.14, 7.0], "O94": [8.09, 4.01, 0.23], "O95": [6.27, 10.57, 2.16], "O96": [10.72, 7.36, 6.23], "O97": [2.37, 8.43, 0.4], "O98": [3.75, 7.97, 5.53], "O99": [9.25, 10.14, 6.7], "O100": [8.51, 7.34, 7.49], "O101": [0.61, 8.02, 3.7], "O102": [9.55, 9.42, 9.36], "O103": [4.92, 3.32, 8.99], "O104": [7.22, 8.08, 9.89], "O105": [3.35, 6.57, 10.04], "O106": [1.63, 10.9, 9.43], "O107": [9.58, 1.03, 8.72], "Gd108": [6.6, 9.41, 0.5]}}, "gap_in_hse06_ev": 5.43, "gap_in_r2scan_ev": 4.33, "levels": [{"charges": "0/−1", "above_valence_edge_in_hse06_ev": 0.94, "below_conduction_edge_in_hse06_ev": 4.5, "above_valence_edge_in_r2scan_ev": 0.26, "notes_on_hse06": ["Here a carrier lies mainly on the film's atoms beyond the defect's first neighbours at charge 0, in a trap that the film has anyway or that the defect made."]}], "states_in_hse06": [{"charge": "0", "unpaired_electrons": 8, "carriers": "some trapped elsewhere in the film", "lowest_of_the_charges_tried_at_fermi_levels": "below 0.94 eV", "formation_energy_in_r2scan_ev": 2.58, "bonds_of_the_added_Gd": "O at 2.17, O at 2.21, O at 2.24, O at 2.29, O at 2.29, O at 2.42, O at 3.06 Å", "atoms_with_most_spin": [{"atom": "Gd108", "spin": 6.97}, {"atom": "O94", "spin": 0.8, "from_the_added_atom_angstrom": 5.6, "bonds": "Hf at 2.08, Hf at 2.14 Å"}, {"atom": "O87", "spin": 0.13, "from_the_added_atom_angstrom": 5.4, "bonds": "Hf at 2.06, Hf at 2.12, Hf at 2.12 Å"}], "other_minima": [{"uncorrected_energy_over_this_in_hse06_ev": 0.4, "unpaired_electrons": 8}], "unpaired_electrons_tried_in_either_method": [8], "starts": {"HSE06": 4, "r²SCAN": 9}, "largest_force_ev_per_angstrom": 0.029, "relaxed_positions_of_atoms_that_moved_over_0.15_angstrom": {"Hf12": [5.79, 4.11, 10.68], "Hf20": [10.12, 4.24, 0.07], "O43": [4.68, 8.55, 10.43], "O46": [9.72, 4.22, 8.8], "O57": [3.6, 8.24, 7.94], "O59": [7.5, 10.92, 9.57], "O87": [6.47, 3.88, 2.01], "O95": [6.3, 10.66, 2.35], "Gd108": [6.43, 9.65, 0.39]}}, {"charge": "−1", "unpaired_electrons": 7, "carriers": "on or beside the defect", "lowest_of_the_charges_tried_at_fermi_levels": "above 0.94 eV", "formation_energy_in_r2scan_ev": 2.84, "correction_included_in_hse06_ev": 0.12, "bonds_of_the_added_Gd": "O at 2.18, O at 2.21, O at 2.24, O at 2.29, O at 2.30, O at 2.42, O at 3.01 Å", "atoms_with_most_spin": [{"atom": "Gd108", "spin": 6.97}], "unpaired_electrons_tried_in_either_method": [7], "starts": {"HSE06": 1, "r²SCAN": 10}, "largest_force_ev_per_angstrom": 0.029, "relaxed_positions_of_atoms_that_moved_over_0.15_angstrom": {"O43": [4.68, 8.57, 10.44], "O59": [7.5, 10.94, 9.57], "O95": [6.3, 10.67, 2.36], "Gd108": [6.43, 9.68, 0.4]}}]}